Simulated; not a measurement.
{"formula": "Pt3InSb2", "space_group": "Cmcm", "property": "relaxed structure and formation energy", "method": {"name": "r²SCAN", "program": "our DFT code", "known_error": "On compounds other than oxides and halides in our tests, it missed measured formation enthalpies by 0.06 eV per atom and volumes by 1.6% on average. Its competing phases and elements may have used any of our builds. Put on one zero, their energies agreed within 0.13 meV per atom in nine of ten, but about one magnetic run in fifty ended in another state."}, "notes": ["A learned potential took the relaxation's first steps, and DFT finished it. No distortion of lower symmetry was looked for, except any that an order of spins or orbitals brings, so the crystal may be unstable against one.", "The values with spin–orbit coupling rest on a further run, with no atom moved. All the others leave it out. In our tests on six compounds, our DFT code and VASP differed by 0.01 eV per atom on average in the coupling's effect on the formation energy.", "The hull is built from a list of measured and predicted phases of these elements, in the same method. Most of those were relaxed by a learned potential and then loosely by DFT, which in a few left the potential's cell as it was.", "In our tests the cohesive energies of 22 transition metals missed by 0.4 eV per atom on average, and a compound carries its elements' errors in proportion.", "The states at the Fermi level are averaged over about 0.1 eV.", "A label such as Pt1 counts that element's sites, in the structure's order.", "The formation energy is relative to fcc Pt, tetragonal In and rhombohedral Sb.", "Our list of phases has no other structure of this formula, so none was compared."], "structure": {"cell": {"a": 12.478, "b": 7.183, "c": 5.49}, "sites": [["Pt", "4a", 0, 0, 0], ["Pt", "8e", 0.328, 0, 0], ["In", "4c", 0, 0.343, 0.25], ["Sb", "8g", 0.162, 0.8287, 0.25]], "relaxed_in": "r²SCAN", "before_relaxation": {"source": "a guess, made by putting other elements into another crystal's structure, and relaxing or resizing it with learned potentials", "space_group": "Cmcm", "cell": {"a": 12.551, "b": 7.162, "c": 5.49}, "sites": [["Pt", "4a", 0, 0, 0], ["Pt", "8e", 0.3277, 0, 0], ["In", "4c", 0, 0.3441, 0.25], ["Sb", "8g", 0.1623, 0.8301, 0.25]]}}, "values": {"formation_energy_eV_per_atom": -0.537, "energy_above_hull_meV_per_atom": 0, "cohesive_energy_eV_per_atom": 4.63, "band_gap_eV": 0.0, "states_at_fermi_level_per_eV_per_atom": 0.37, "unenhanced_sommerfeld_coefficient_mJ_per_K2_per_mol_of_atoms": 0.87, "density_g_per_cm3": 12.74, "volume_Å3_per_atom": 20.5, "magnetic_order": "none", "formation_energy_with_spin_orbit_eV_per_atom": -0.5, "band_gap_with_spin_orbit_eV": 0.0, "states_at_fermi_level_with_spin_orbit_per_eV_per_atom": 0.38, "dimensions_of_bonding": 3, "is_polar": false, "nearest_neighbours_Å": {"Pt–Sb": 2.73, "Pt–In": 2.79}, "neighbours": {"Pt1": "4 Sb at 2.74 Å, 2 Pt at 2.74 Å and 2 In at 2.82 Å", "Pt2": "4 Sb (2 at 2.73 and 2 at 2.77 Å), 2 Pt at 2.74 Å and 2 In at 2.79 Å", "In": "6 Pt (4 at 2.79 and 2 at 2.82 Å)", "Sb": "6 Pt (2 at 2.73, 2 at 2.74 and 2 at 2.77 Å)"}, "shortest_distances_of_other_pairs_Å": {"In–In": 3.55, "In–Sb": 3.62, "Sb–Sb": 3.69}, "lowest_mixture_of_other_formulas": [{"formula": "Pt2InSb", "space_group": "P-6m2", "share_of_atoms": 0.556, "formation_energy_eV_per_atom": -0.572, "structure_is_from": "OQMD"}, {"formula": "PtSb2", "space_group": "Pa-3", "share_of_atoms": 0.25, "formation_energy_eV_per_atom": -0.53, "structure_is_from": "the Materials Project"}, {"formula": "Pt5InSb", "space_group": "P4/mmm", "share_of_atoms": 0.194, "formation_energy_eV_per_atom": -0.416, "structure_is_by_analogy": true}], "energy_above_that_mixture_meV_per_atom": -6}, "notes_on_the_results": {"notes": ["The relaxed crystal is itself among the listed phases, one built by analogy with a form of Pd₃InSb₂.", "No lower state came from starting with parallel spins."]}, "run_times": {"relaxation_and_ground_state": ["The learned potential PET-MAD, first guess at the structure, which DFT may not use (12 atoms): 15 s on 4 vCPUs (AMD EPYC).", "Our DFT code, r²SCAN single point, 2 runs (12 atoms): 11 s (175 k-points, light settings) and 16 s (48 k-points, spin-polarised) on 4 vCPUs (AMD EPYC).", "Our DFT code, r²SCAN single point, 3 runs (12 atoms): from 7 s (175 k-points, spin-polarised, light settings) to 12 s (360 k-points) on 16 vCPUs (AMD EPYC), summing to 27 s.", "Our DFT code, r²SCAN relaxation (12 atoms, 160 k-points, 5 steps): 11 s on 16 vCPUs (AMD EPYC).", "Our DFT code, r²SCAN single point with band energies (12 atoms, 192 k-points, bands at 166 k-points): 18 s on 16 vCPUs (AMD EPYC).", "Our DFT code, r²SCAN single point with density of states (12 atoms, 90 k-points, 720-point k-mesh for the density of states): 11 s on 16 vCPUs (AMD EPYC).", "Our DFT code, r²SCAN+SOC single point with density of states (12 atoms, 90 k-points, 720-point k-mesh for the density of states): 39 s on 16 vCPUs (AMD EPYC).", "Together these used 31 vCPU-minutes."]}}